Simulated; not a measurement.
{"formula": "ZnGeAs2", "space_group": "P-4m2", "property": "lattice thermal conductivity", "of": {"temperature_K": 300}, "method": {"name": "the phonons' Boltzmann equation with three-phonon, four-phonon and isotope scattering but none by electrons, and wave-like tunnelling between branches, on forces from r²SCAN", "program": "The DFT code, phono3py 4.13 and FourPhonon 1.3, with our own scripts for the force constants", "known_error": "In our test of r²SCAN near 300 K on 44 crystals that are bonded in three dimensions, it lay typically 13% above single crystals' measured values and 50% above polycrystals', and one in ten was off by a factor of 2. None of those was a metal or a magnet, or held hydrogen."}, "notes": ["The crystal is taken as perfectly ordered, and any mixing of its elements on one kind of site, as in a solid solution, would usually lower the conductivity, and greatly if their masses differ widely.", "The conductivity is a mean over directions, for the perfect lattice as it is at 0 K, whether or not that survives to this temperature.", "The force constants were fitted to the forces in 128 randomly displaced supercells, without the long-range forces of Born charges, which need a gap.", "In r²SCAN the crystal has no gap, or one of under 0.1 eV. Heat that electrons carry, which is most of a good metal's, is left out, and so is their scattering of phonons. In our test, InAs, InSb and black phosphorus, whose calculated gaps are under 0.1 eV, came within 13% of their measured conductivities. Cu, TiC and θ-TaN came within 15% of the lattice's part in published calculations that have that scattering, but W was 4 times as high. Al was about 2 to 3.5 times as high as published even without it. TiN, HfN, TaC and NbC, which were checked for their high values, were 4 to 9 times as high as published lattice parts.", "The strongest bonds set the cubic forces' share, which says little of a loosely held atom.", "The carriers' medians are weighted by the heat that each mode carries, and that of the free path needn't be the product of the other two. These medians follow whichever modes still carry the heat, so more scattering can raise them.", "Branches are counted from the lowest at each wavevector.", "The phonons' mesh has 3,757 wavevectors, and a listed mode's share of the heat is that of all its equivalent wavevectors together. The modes nearest Γ also stand for the longer waves that the mesh misses, so their shares, and those of the lowest frequencies, depend on the mesh.", "The grains' walls are taken to scatter every phonon. The values by axis within one grain have the bulk crystal's tunnelling.", "The heat capacity and the diffusivity too are the vibrations' alone.", "The supercells' electrons are smeared by 0.2 eV, which weakens any anomaly that comes from the Fermi surface.", "Wavevectors q are in the reciprocal axes of the conventional cell."], "caution": "The crystal's structure or ground state is in some doubt; see the notes after the results.", "structure": {"cell": {"a": 3.98, "c": 5.685}, "sites": [["Zn", "1a", 0, 0, 0], ["Ge", "1c", 0.5, 0.5, 0.5], ["As", "2g", 0, 0.5, 0.2435]], "relaxed_in": "r²SCAN", "starting_structure": "a calculated one from the Materials Project"}, "values": {"conductivity_W_per_m_K": 26, "conductivity_by_axis_W_per_m_K": {"a": 28, "b": 28, "c": 22}, "isotopically_pure_conductivity_W_per_m_K": 27, "conductivity_in_100_nm_grains_W_per_m_K": 11, "conductivity_by_axis_within_one_100_nm_grain_W_per_m_K": {"a": 12, "b": 12, "c": 8.7}, "frequency_below_which_heat_is_carried_in_100_nm_grains_cm-1": {"50%": 78, "90%": 151}, "percent_of_heat_by_the_lowest_three_branches_in_100_nm_grains": 61, "lattice_thermal_diffusivity_mm2_per_s": 15, "isochoric_heat_capacity_MJ_per_m3_K": 1.72, "heat_carriers": {"median_free_path_nm": 200, "median_speed_km_per_s": 2.6, "median_lifetime_ps": 75, "percent_of_heat_capacity_that_carries_half_the_heat": 1.4}, "frequency_below_which_heat_is_carried_cm-1": {"50%": 51, "90%": 112}, "percent_of_heat_by_frequency_cm-1": {"0 to 20": 10, "20 to 40": 25, "40 to 60": 27, "60 to 80": 14, "80 to 100": 11, "100 to 120": 5, "120 to 140": 3, "140 to 160": 2, "over 160": 4}, "percent_of_heat_by_branch": {"1": 28, "2": 24, "3": 28, "4": 7, "5": 10, "6": 1, "7 to 12": 2}, "modes_that_carry_the_most_heat": [{"branch": 3, "at": "q = (1/17, 0, 0)", "equivalent_wavevectors": 4, "frequency_cm-1": 25, "speed_km_per_s": 4.9, "lifetime_ps": 420, "percent_of_heat": 3.8}, {"branch": 3, "at": "q = (1/17, 0, 1/13)", "equivalent_wavevectors": 8, "frequency_cm-1": 34, "speed_km_per_s": 5.1, "lifetime_ps": 160, "percent_of_heat": 2.6}, {"branch": 1, "at": "q = (1/17, 0, 0)", "equivalent_wavevectors": 4, "frequency_cm-1": 11, "speed_km_per_s": 2.2, "lifetime_ps": 1300, "percent_of_heat": 2.5}, {"branch": 1, "at": "q = (1/17, 0, 1/13)", "equivalent_wavevectors": 8, "frequency_cm-1": 17, "speed_km_per_s": 2.4, "lifetime_ps": 580, "percent_of_heat": 2.1}, {"branch": 3, "at": "q = (1/17, 1/17, 0)", "equivalent_wavevectors": 4, "frequency_cm-1": 32, "speed_km_per_s": 4.5, "lifetime_ps": 300, "percent_of_heat": 1.9}, {"branch": 3, "at": "q = (1/17, 1/17, 1/13)", "equivalent_wavevectors": 8, "frequency_cm-1": 40, "speed_km_per_s": 4.7, "lifetime_ps": 150, "percent_of_heat": 1.8}, {"branch": 3, "at": "q = (0, 0, 1/13)", "equivalent_wavevectors": 2, "frequency_cm-1": 21, "speed_km_per_s": 4.6, "lifetime_ps": 500, "percent_of_heat": 1.7}, {"branch": 1, "at": "q = (1/17, 1/17, 1/13)", "equivalent_wavevectors": 8, "frequency_cm-1": 20, "speed_km_per_s": 2.6, "lifetime_ps": 420, "percent_of_heat": 1.6}], "heat_capacity_weighted_anharmonic_linewidth_percent_of_frequency": 0.73, "cubic_forces_at_classical_thermal_displacements_percent_of_harmonic": 16, "four_phonon_percent_of_heat_carrying_phonons_scattering": 10, "tunnelling_percent_of_conductivity": 0}, "measured": ["Measured on ZnGeAs2 (I-42d): thermal conductivity 11 W/(m K) (300 K).", "Measured on ZnGeAs2 (chalcopyrite, I-42d): thermal conductivity 0.114 W/(cm K).", "Measured on ZnGeAs2 (I-42d): thermal conductivity 0.11 W/(cm K), or 11 W/(m K) (300 K).", "Measured on ZnGeAs2 (I-42d): thermal conductivity 0.11 W/(cm K) (300 K)."], "ground_state": {"method": "r²SCAN", "program": "dft", "energy_above_hull_meV_per_atom": 27, "magnetic_order": "none"}, "notes_on_the_results": {"notes": ["The conductivity would be 12% higher without four-phonon scattering, and 3% lower in the relaxation-time approximation.", "Our own correction for the longest sound waves, which phono3py's mesh samples poorly, gives 9% of the conductivity.", "By the fitted force constants, the lowest optical mode at Γ is 74 cm⁻¹, moving the atoms mostly perpendicular to c, with 44% of its kinetic energy on As, 31% on Zn and 25% on Ge; and the lowest mode of the waves that double the cell, at R, is 53 cm⁻¹, moving the atoms mostly perpendicular to c, with 53% of its kinetic energy on Zn and 47% on As.", "A separate calculation of its harmonic spectrum, by frozen waves, found no imaginary mode at its own wavevectors.", "The remaining notes are on the crystal's structure and ground state.", "The crystal lies 27 meV per atom above another structure of this formula, a measured one (COD 2310650) in space group I-42d.", "The ground state's bands, in r²SCAN, touch or overlap only slightly, and that functional can close a real gap."]}, "run_times": {"this_property": ["Drawing of randomly displaced supercells: 1 s on 4 vCPUs (AMD EPYC).", "r²SCAN single point, 120 runs: from 11 s (20 atoms, 40 k-points) to 45 s (32 atoms, 80 k-points) on 16 vCPUs (AMD EPYC), summing to 37 min.", "r²SCAN single point, 12 runs (16 atoms): from 20 s (3×3×3 k-mesh) to 34 s (48 k-points) on 4 vCPUs (AMD EPYC), summing to 5.6 min.", "phono3py and FourPhonon, phonon Boltzmann transport with three-phonon scattering and randomly sampled four-phonon processes, after a fit of force constants to given forces (4 atoms, 3,757 three-phonon q-points): 3.1 min on 16 vCPUs (AMD EPYC).", "Together these used 11 vCPU-hours."]}}